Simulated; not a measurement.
{"formula": "Ca4As3", "space_group": "Pbam", "property": "point defect", "of": {"defect": "Ca vacancy", "site": ["Ca", "8i", 0.0938, 0.7357, 0.2725]}, "method": {"name": "r²SCAN+rVV10 supercell at one k-point, searched from several starting structures in PBEsol, corrected for its size, and set against HSE06's band edges", "program": "VASP 6.6.1, with our DFT code for the band edges and the permittivity, and pydefect 0.10.1 for the correction"}, "notes": ["Two or more of the vacancy's holes can bond the anions around it in many ways, and the search began from few of those. In our tests on cations' vacancies a wider one lowered some states by over 1 eV, and changed the stable charges of 25 of 38, mostly by adding a positive one low in the gap. So at the charges that hold that many holes the energy may be too high, and a stable charge or a level may be missing or wrong."], "caution": "Some of these results are doubtful; see the notes after them.", "values": {"host_band_gap_eV": 1.13, "stable_charges": [2, 0, -2], "further_charges_may_be_stable": true, "transition_levels": [{"charges": "+2/0", "above_valence_band_eV": 0.09, "below_conduction_band_eV": 1.04}, {"charges": "0/-2", "above_valence_band_eV": 0.51, "below_conduction_band_eV": 0.61}], "formation_energy_with_fermi_level_at_valence_band_top_eV": {"+2": 1.55, "0": 1.73, "-2": 2.75}, "formation_energy_with_fermi_level_in_mid_gap_eV": 1.63, "growth_for_these_energies": {"favours_the_defect": "most", "chemical_potentials_from_elements_at_0_K_eV": {"Ca": -1.84}, "in_equilibrium_with": ["solid Ca₅As₄ (structure by analogy)"]}, "opposite_growth": {"chemical_potentials_from_elements_at_0_K_eV": {"Ca": -1.37}, "in_equilibrium_with": ["solid Ca₃As₂ from our own calculations"], "adds_to_formation_energy_eV": 0.47}}, "structure": {"cell": {"a": 11.48, "b": 12.018, "c": 10.346}, "sites": [["Ca", "4e", 0, 0, 0.1852], ["Ca", "4g", 0.1014, 0.2929, 0], ["Ca", "4g", 0.2261, 0.5766, 0], ["Ca", "4h", 0.1247, 0.1365, 0.5], ["Ca", "8i", 0.0938, 0.7357, 0.2725], ["Ca", "8i", 0.1762, 0.4338, 0.3235], ["As", "4f", 0, 0.5, 0.1218], ["As", "4g", 0.1394, 0.8571, 0], ["As", "4h", 0.0388, 0.5975, 0.5], ["As", "4h", 0.1354, 0.8864, 0.5], ["As", "8i", 0.1631, 0.1763, 0.2335]], "relaxed_in": "r²SCAN+rVV10", "starting_structure": "a measured one from the Crystallography Open Database"}, "ground_state": {"method": "r²SCAN+rVV10", "program": "our DFT code", "energy_above_hull_meV_per_atom": 0, "magnetic_order": "none"}, "notes_on_the_results": {"notes": ["Charges from +2 to −2 were calculated, in a supercell of 56 atoms whose images lie 10.3 Å apart. There, at one mean-value k-point, away from Γ, VASP relaxed 14 defect structures with PBEsol, and then, with r²SCAN+rVV10, the best at each charge that the defect held. A relaxation stops, often at its first step in the second functional, once it is predicted to gain under 4 meV more in the first or 8 meV in the second, and that gain is counted. One that runs out of steps may have up to 50 meV left. The size correction (after Kumagai and Oba) uses a static permittivity of 18 to 24 by axis. Of three sites it is on the one that is lowest at a charge of 0, by 0.29 and 0.93 eV in PBEsol. Its other charges were started only there, and on another site its levels may differ. Of the six sites that Ca has, only three were calculated.", "Aligned by the mean electrostatic potential, HSE06's valence-band top lies 0.19 eV below r²SCAN+rVV10's, and its conduction-band bottom 0.18 eV above r²SCAN+rVV10's, whose gap is 0.75 eV with the supercell's settings. Unless it is said below, a deep level stays put while those edges move, so its depth changes by that edge's shift.", "The level (+2/0) is where those two charges cross, but the charge +1 may be stable between them, since its electron might trap itself in so polar a crystal, and no distortion that would trap it was calculated. The charge of 0 may not be stable at all, since the state at a charge of +1 may lie lower. The level (0/−2) is where those two charges cross, but the charge −1 may be stable between them, since its hole might trap itself in so polar a crystal, and no distortion that would trap it was calculated. The charge of 0 may not be stable at all, since the state at a charge of −1 may lie lower.", "At a charge of 0, its 6 nearest As (at first 2.91 to 3.41 Å away) move by up to 0.4 Å outwards and 0.1 Å inwards, and its nearest Ca (at first 3.47 Å away) moves about 0.3 Å inwards, and two As have formed a bond of 2.62 Å. At a charge of +2, one As atom nearby moves 1.2 Å towards the site, and then has 1 As at 2.56 Å and 3 Ca at 2.97 to 3.08 Å, while 2 other As atoms move 0.7 to 0.8 Å, and 4 atoms have between them formed 2 As–As bonds of 2.56 to 2.63 Å. At a charge of −2, its 6 nearest As (at first 2.91 to 3.41 Å away) move by up to 0.3 Å outwards and 0.1 Å inwards, and its nearest Ca (at first 3.47 Å away) moves about 0.15 Å inwards.", "These further numbers aren't settled. States at a charge of +1 and −1 aren't counted, since a carrier might trap itself more deeply. If they are counted, then by r²SCAN+rVV10's own states, at +2, +1, 0, −1 and −2, the metastable (+2/+1) lies 0.34 eV above the valence-band top, and the metastable (−1/−2) lies 0.40 eV above the valence-band top.", "The level (+2/0) lies inside r²SCAN's own valence band, and would leave the gap if it moved with that edge to HSE06's. The level (+2/0) lies so near the valence-band top that the charge +2 may not be stable. Only the nearest neighbours are listed, so longer bonds may be left out.", "The remaining notes are on the crystal's structure and ground state.", "An estimate puts this formula's other structure higher. It rests on a stored DFT result in ABINIT's r²SCAN, shifted by a fit to the scale of our DFT code's r²SCAN+rVV10. Only the shift depends on a structure that a learned potential relaxed.", "At its size, the gap in r²SCAN+rVV10 is typically 20 to 40% too narrow, by our tests, and can be under half the real one."], "on_the_method": {"known_error": "This sort of defect wasn't checked systematically, but donors' levels deeper than 0.1 eV were 0.4 eV from measured ones on average, and anion vacancies' 0.6 eV; formation energies were 0.5 eV off for Schottky and Frenkel pairs, nearly all in halides, and a like calculation of neutral oxygen vacancies was 0.8 eV off."}}, "run_times": {"this_property": ["Our DFT code, r²SCAN single point (56 atoms, 8 k-points): 45 s on 4 vCPUs (AMD EPYC).", "Our DFT code, r²SCAN single point (56 atoms, 36 k-points): 40 s on 16 vCPUs (AMD EPYC).", "Our DFT code, r²SCAN single point with band energies, 2 runs (56 atoms, 3×3×3 k-mesh): 30 s (bands at 8 k-points) and 70 s (bands at 42 k-points) on 16 vCPUs (AMD EPYC).", "Our DFT code, r²SCAN single point with band energies (56 atoms, 3×3×3 k-mesh, bands at 4 k-points): 80 s on 4 vCPUs (Intel Xeon 6975P-C).", "Our DFT code, HSE06 single point with band energies (56 atoms, 4 k-points, bands at 1 k-point): 35 min on 32 vCPUs (Intel Xeon).", "Our DFT code, r²SCAN DFPT Γ-point phonons, permittivity and Born charges with their ground state (56 atoms, 3×3×3 k-mesh, further k-points of its own for the field's response): 28 s on one H100 GPU.", "pydefect, finite-size charge corrections, 14 runs: 2 to 4 s each on 4 vCPUs (AMD EPYC), summing to 36 s.", "Its runs, timed or not, include those on the perfect crystal, and any on an element, but not those behind its hull of competing phases."]}}